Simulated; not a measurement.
{"formula": "Hf6Rh5Ir", "space_group": "Immm", "property": "relaxed structure and formation energy", "method": {"name": "r²SCAN", "program": "dft", "known_error": "On alloys and other crystals with few anions or none in our tests, it missed measured formation enthalpies by 0.05 eV per atom and volumes by 1.5% on average. Its competing phases and elements may have used any of our builds. Put on one zero, their energies agreed within 0.13 meV per atom in nine of ten, but about one magnetic run in fifty ended in another state."}, "notes": ["DFT took every step of the relaxation. No distortion of lower symmetry was looked for, except any that an order of spins or orbitals brings, so the crystal may be unstable against one.", "The values with spin–orbit coupling rest on a further run, with no atom moved. All the others leave it out.", "The hull is built from a list of measured and predicted phases of these elements, in the same method. Most of those were relaxed by a learned potential and then loosely by DFT, which in a few left the potential's cell as it was.", "In our tests the cohesive energies of 22 transition metals missed by 0.4 eV per atom on average, and a compound carries its elements' errors in proportion.", "The states at the Fermi level are averaged over about 0.1 eV.", "A label such as Hf1 counts that element's sites, in the structure's order.", "The formation energy is relative to hcp Hf, fcc Rh and fcc Ir.", "Our list of phases has no other structure of this formula, so none was compared."], "caution": "Some of these results are doubtful; see the notes after them.", "values": {"formation_energy_eV_per_atom": -0.899, "energy_above_hull_meV_per_atom": 74, "cohesive_energy_eV_per_atom": 6.94, "band_gap_eV": 0.0, "states_at_fermi_level_per_eV_per_atom": 0.73, "unenhanced_sommerfeld_coefficient_mJ_per_K2_per_mol_of_atoms": 1.71, "density_g_per_cm3": 14.23, "volume_Å3_per_atom": 17.29, "magnetic_order": "none", "formation_energy_with_spin_orbit_eV_per_atom": -0.906, "band_gap_with_spin_orbit_eV": 0.0, "states_at_fermi_level_with_spin_orbit_per_eV_per_atom": 0.73, "dimensions_of_bonding": 3, "is_polar": false, "nearest_neighbours_Å": {"Hf–Rh": 2.72, "Hf–Ir": 2.8}, "neighbours": {"Hf1": "6 Rh (2 at 2.78, 2 at 2.82 and 2 at 2.95 Å), 2 Ir at 2.80 Å and 6 Hf (1 at 3.21, 4 at 3.25 and 1 at 3.31 Å)", "Hf2": "7 Rh at 2.72 to 2.90 Å, 1 Ir at 2.81 Å and 6 Hf at 3.23 to 3.29 Å", "Rh1": "8 Hf (4 at 2.82 and 4 at 2.83 Å), 4 Rh at 3.20 Å and 2 Ir at 3.26 Å", "Rh2": "8 Hf (2 at 2.78, 4 at 2.82 and 2 at 2.90 Å) and 6 Rh (2 at 3.19, 2 at 3.20 and 2 at 3.27 Å)", "Rh3": "8 Hf (2 at 2.72, 4 at 2.81 and 2 at 2.95 Å) and 4 Rh (2 at 3.19 and 2 at 3.27 Å)", "Ir": "8 Hf (4 at 2.80 and 4 at 2.81 Å) and 2 Rh at 3.26 Å"}, "lowest_mixture_of_other_formulas": [{"formula": "HfRh", "space_group": "Cmcm", "share_of_atoms": 0.667, "formation_energy_eV_per_atom": -0.946, "structure_is_by_analogy": true}, {"formula": "Hf2RhIr", "space_group": "Cmcm", "share_of_atoms": 0.333, "formation_energy_eV_per_atom": -1.027, "structure_is_from": "OQMD"}], "energy_above_that_mixture_meV_per_atom": 74, "lower_form_from_a_second_start": {"space_group": "C2/m", "cell": {"a": 14.678, "b": 6.198, "c": 4.748, "beta": 106.66}, "sites": [["Hf", "4g", 0, 0.2497, 0], ["Hf", "8j", 0.1694, 0.2503, 0.6472], ["Rh", "2c", 0, 0, 0.5], ["Rh", "4i", 0.1591, 0, 0.1131], ["Rh", "4i", 0.3413, 0, 0.8867], ["Ir", "2d", 0, 0.5, 0.5]]}}, "structure": {"cell": {"a": 4.581, "b": 6.52, "c": 13.891}, "sites": [["Hf", "4g", 0, 0.2536, 0], ["Hf", "8l", 0, 0.2474, 0.3344], ["Rh", "2b", 0, 0.5, 0.5], ["Rh", "4i", 0, 0, 0.1613], ["Rh", "4j", 0.5, 0, 0.3215], ["Ir", "2c", 0.5, 0.5, 0]], "relaxed_in": "r²SCAN", "before_relaxation": {"source": "a calculated one from the Alexandria database", "space_group": "C2/m", "cell": {"a": 14.569, "b": 6.522, "c": 4.637, "beta": 107.48}, "sites": [["Hf", "4g", 0, 0.2521, 0], ["Hf", "8j", 0.166, 0.2512, 0.6664], ["Rh", "2c", 0, 0, 0.5], ["Rh", "4i", 0.1646, 0, 0.1651], ["Rh", "4i", 0.3272, 0, 0.8255], ["Ir", "2d", 0, 0.5, 0.5]]}}, "notes_on_the_results": {"notes": ["The crystal's relaxation began in space group C2/m with 12 atoms in the primitive cell, and ended within 0.03 Å of the higher symmetry of space group Immm.", "Started from a learned potential's guess instead, DFT relaxes the crystal into another form, with space group C2/m and 17.24 Å³ per atom, which is 8 meV per atom lower, and which the energy above the hull doesn't count.", "Neighbours in that form: Hf1 has 6 Rh (4 at 2.72 and 2 at 2.83 Å), 2 Ir at 2.84 Å and 6 Hf (2 at 3.10, 2 at 3.35 and 2 at 3.37 Å). Hf2 has 7 Rh at 2.74 to 2.94 Å, 1 Ir at 2.84 Å and 6 Hf at 3.07 to 3.50 Å. Rh1 has 8 Hf (4 at 2.83 and 4 at 2.84 Å), 2 Ir at 3.10 Å and 4 Rh (2 at 3.17 and 2 at 3.36 Å). Rh2 has 8 Hf at 2.72 to 2.94 Å and 5 Rh at 3.10 to 3.36 Å. Rh3 has 8 Hf at 2.72 to 2.94 Å, 3 Rh (2 at 3.10 and 1 at 3.15 Å) and 2 Ir at 3.17 and 3.35 Å. Ir has 8 Hf at 2.84 Å and 6 Rh (2 at 3.10, 2 at 3.17 and 2 at 3.35 Å).", "The other values and the later notes are of the crystal, and not of that form.", "No lower state came from starting with parallel or opposed spins."]}, "run_times": {"relaxation_and_ground_state": ["The learned potential PET-MAD, first guess at the structure, which DFT may not use (12 atoms): 12 s on 4 vCPUs (AMD EPYC).", "r²SCAN single point, 4 runs (12 atoms): from 31 s (144 k-points, light settings) to 58 s (48 k-points, spin-polarised) on 4 vCPUs (Intel Xeon), summing to 2.8 min.", "r²SCAN single point, 26 runs: from 6 s (12 atoms, 160 k-points, spin-polarised, light settings) to 53 s (24 atoms, 72 k-points, spin-polarised, light settings) on 16 vCPUs, summing to 9.3 min.", "r²SCAN relaxation, 5 runs (12 atoms): from 12 s (64 k-points, 5 steps) to 2.2 min (192 k-points, 19 steps) on 16 vCPUs (Intel Xeon), summing to 4.9 min.", "r²SCAN single point with band energies (12 atoms, 224 k-points, bands at 338 k-points): 53 s on 16 vCPUs (Intel Xeon).", "r²SCAN single point with density of states (12 atoms, 100 k-points, 800-point k-mesh for the density of states): 28 s on 16 vCPUs (Intel Xeon).", "r²SCAN+SOC single point with density of states (12 atoms, 100 k-points, 800-point k-mesh for the density of states): 2.3 min on 16 vCPUs (Intel Xeon).", "Together these used 5.0 vCPU-hours."]}}